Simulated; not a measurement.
{"formula": "ZrMnAu6", "space_group": "C2/m", "property": "magnetocrystalline anisotropy and orbital moments", "method": {"name": "r²SCAN with spin–orbit coupling, in the projected form, by second variation, summed by tetrahedra", "program": "dft", "known_error": "On 20 ferromagnetic metals in our tests, given their measured structures and orders, it had the measured easy direction for 16 and the anisotropy constant within a factor of two for 10, but another order can reverse its sign. r²SCAN has no unique form for spins that can tilt. On 60 random magnets with small cells, in the DFT code but with smearing, older PAW data and coarser k-meshes, the spin–orbit part in its multicollinear form, which we trust less, differed from the projected form's by a median of 21%, and had the other sign for 6. In the projected form, second variation came within 10% of self-consistent runs for 56 of the 58 of those that had both."}, "notes": ["The anisotropy field is 2K/M, the magnetic hardness is √(K/μ₀M²), and the bound on the energy product is for a coercivity as large as that field.", "With so heavy an element, second variation can be a third off a self-consistent result.", "The anisotropy is for 0 K, and includes the dipolar energy. We haven't tested the orbital moments against measurements.", "An element's sites are numbered as they come in the structure.", "The remaining notes are on the crystal's structure and ground state.", "r²SCAN can give a metal moments that are too large, or that the real one lacks, and can choose the wrong order."], "structure": {"cell": {"a": 9.07, "b": 4.198, "c": 8.406, "beta": 117.9}, "sites": [["Zr", "2a", 0, 0, 0], ["Mn", "2c", 0, 0, 0.5], ["Au", "4i", 0.2478, 0, 0.8708], ["Au", "4i", 0.252, 0, 0.3789], ["Au", "4i", 0.5, 0, 0.2502]], "relaxed_in": "r²SCAN", "starting_structure": "a calculated one from the Alexandria database"}, "values": {"anisotropy_constant_MJ_per_m3": 0.16, "anisotropy_energy_meV_per_magnetic_atom": 0.14, "easy_axis": "[0.58 0 1]", "hard_axis": "b", "direction_is_clear_of_the_k_point_error": true, "anisotropy_field_T": 1.1, "magnetic_hardness_parameter": 1.19, "bound_on_the_energy_product_kJ_per_m3": 27, "spin_magnetisation_T": 0.37, "orbital_moments_μB": {"spins along [0.58 0 1]": {"Mn": -0.002, "Au2": 0.015, "Au3": 0.006}, "spins along [4 0 −1]": {"Mn": -0.003, "Au2": 0.011, "Au3": 0.007}}}, "ground_state": {"method": "r²SCAN", "program": "dft", "energy_above_hull_meV_per_atom": 47, "magnetic_order": "ferromagnetic"}, "notes_on_the_results": {"notes": ["Spin–orbit coupling is added to the collinear state by second variation. In r²SCAN the spin moments within atomic spheres are Mn 4.37 μB.", "The easiest direction is [0.58 0 1]. Spins along [4 0 −1] cost 0.138 meV per magnetic atom more, and along b, the hardest, 0.414. The barrier between the first two is K = 0.157 MJ/m³, to within about 0.037 from the k-points and how they are summed.", "In meV per magnetic atom, the energy along [4 0 −1] less that along [0.58 0 1] is made of +0.192 from spin–orbit coupling in second variation with smearing, −0.022 from removing the smearing and −0.032 from the dipolar fields between the atoms (without a sample's shape). Half the change in each element's spin–orbit energy is Zr −0.039, Mn +0.033, Au +0.095. That splits what two elements cause together equally between them, and would add up to the first part if second order were exact. Here the shares add up to +0.088, which is far from it, so they are at best a rough guide to which element causes the anisotropy.", "Orbital moments are means over a site's atoms, projected on orthogonalised (Löwdin) atomic orbitals, in second variation, and positive where parallel to the atom's spin.", "The dipolar part is summed over the spin density of the run without spin–orbit coupling. It leaves out each atom's field on itself, taking an atom to be all the points that lie nearest to it.", "In its projected form, r²SCAN sees the spin density only along the direction that is being tested, so a tilt of the spins away from that direction has no exchange field.", "The finest k-mesh has 7,776 points. The directions' energies are summed on it by tetrahedra, which have no smearing but converge more slowly with the k-mesh. The density, the spin and orbital moments and the elements' shares have a Gaussian smearing of 0.1 eV. The PAW data and the cutoff, of 528 eV, are the defaults of the DFT code."]}, "run_times": {"this_property": ["r²SCAN single point (8 atoms, 288 k-points, spin-polarised): 19 s on 8 vCPUs (Intel Xeon).", "NumPy and SciPy, dipolar sum over the spin density: 2 s on 8 vCPUs (Intel Xeon).", "r²SCAN single point with force-theorem magnetic anisotropy, continued from the converged state, 2 runs (8 atoms, 288 k-points, spin-polarised): 3.6 min (2,304-point k-mesh for the non-self-consistent bands) and 8.3 min (7,776-point k-mesh for the non-self-consistent bands) on 8 vCPUs (Intel Xeon).", "Together these used 98 vCPU-minutes."]}}